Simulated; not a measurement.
{"formula": "Sb4Te3", "space_group": "R-3m", "property": "pair of antisites", "of": {"defect": "Sb and Te on each other's sites", "charge": 0}, "method": {"name": "r²SCAN+rVV10 supercell, relaxed in a fixed cell", "program": "dft", "known_error": "It wasn't checked against measurement; in seven tests a larger cell changed it by up to 0.34 eV, and may change it by more where the two atoms aren't neighbours or leave their sites."}, "notes": ["Two nearby atoms of unlike elements, from among Sb and Te, were exchanged in a supercell of 98 atoms that repeats every 11.4 Å, and all atoms were relaxed in the fixed cell.", "An element's sites are numbered in the order in which the structure lists them.", "The values leave out spin–orbit coupling."], "caution": "The crystal's structure or ground state is in some doubt; see the notes after the results.", "structure": {"cell": {"a": 4.302, "c": 84.317}, "sites": [["Sb", "6c", 0, 0, 0.0319], ["Sb", "6c", 0, 0, 0.2507], ["Sb", "6c", 0, 0, 0.3195], ["Sb", "6c", 0, 0, 0.4626], ["Te", "6c", 0, 0, 0.1058], ["Te", "6c", 0, 0, 0.1841], ["Te", "6c", 0, 0, 0.3958]], "relaxed_in": "r²SCAN+rVV10", "starting_structure": "a measured one from the Crystallography Open Database"}, "values": {"energy_to_exchange_two_nearby_atoms_eV": 0.26}, "ground_state": {"method": "r²SCAN+rVV10", "program": "dft", "energy_above_hull_meV_per_atom": 1, "magnetic_order": "none"}, "notes_on_the_results": {"notes": ["The cheapest pair is Sb1–Te3 (3.58 Å), whose exchange takes 0.26 eV.", "The mean distance to the atoms that were nearest to each site goes from 2.91 to 2.96 Å with Te on Sb1's site (3 Sb) and from 3.01 to 2.94 Å with Sb on Te3's site (3 Sb).", "A learned potential (PET-OMat) gave DFT its first guesses, and found no other low minimum by pushing the atoms around this pair, leaving aside any in which it goes back. Also relaxed: Sb3–Te3 (4.79 Å), 0.04 eV higher; Sb1–Te1 (6.23 Å), 0.21 eV higher; Sb2–Te3 (3.01 Å), 0.49 eV higher; Sb4–Te2 (3.00 Å), 0.66 eV higher; Sb2–Te2 (5.61 Å), 0.77 eV higher; Sb4–Te3 (5.63 Å), 0.81 eV higher; Sb2–Te1 (3.16 Å), 0.82 eV higher; Sb4–Te1 (3.17 Å), 0.90 eV higher.", "The remaining notes are on the crystal's structure and ground state.", "The ground state's bands, in r²SCAN+rVV10, touch or overlap only slightly, and that functional can close a real gap."]}, "run_times": {"this_property": ["The learned potential PET-OMat, relaxations of a supercell with an antisite pair (98 atoms, 9 defect positions): 63 s on 16 vCPUs (AMD EPYC).", "r²SCAN+rVV10 relaxation in a fixed cell, 10 runs (98 atoms, 4 k-points): from 11 min (4 steps) to 54 min (8 steps) on 16 vCPUs, summing to 4.4 h.", "r²SCAN+rVV10 single point, 19 runs: from 34 s (14 atoms, 168 k-points) to 30 min (98 atoms, 4 k-points, spin-polarised) on 16 vCPUs, summing to 5.1 h.", "r²SCAN+rVV10 single point (14 atoms, 28 k-points): 36 s on 4 vCPUs (AMD EPYC).", "r²SCAN+rVV10 single point, 2 runs (98 atoms, 24 k-points): 6.9 to 8.9 min each on 32 vCPUs (AMD EPYC).", "Together these used 161 vCPU-hours.", "Its runs, timed or not, include those on the perfect crystal."]}}